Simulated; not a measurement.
{"formula": "RbTi2Cl6", "space_group": "C2/m", "property": "refractive index and optical absorption", "method": {"name": "r²SCAN+U+rVV10 by independent particles, moved to HSE06's gap, without excitons, local fields, phonons or spin–orbit coupling", "program": "dft", "known_error": "We have no test on magnets, and in our tests on 54 other crystals with direct gaps over 1.2 eV, it missed the refractive index measured below the gap by 3% on average."}, "notes": ["In a magnet one shift for all transitions is crude, and those within an ion's own shell, which colour many such crystals, are missing.", "HSE06 can hold up moments and open a false gap in a compound that is really a metal, as many with one d electron or a mixed valence are.", "The onsets share the error of HSE06's gap. In our tests on 44 magnetic insulators of 3d metals, HSE06 missed the measured gap, mostly an edge of absorption, by 0.7 eV on average, and was usually too wide.", "Coordinates of k are in the reciprocal axes of the conventional cell.", "The remaining notes are on the crystal's structure and ground state.", "In our tests on five chlorides and bromides, the gap in r²SCAN with a U was up to 1.5 eV too narrow.", "r²SCAN+U+rVV10 can choose the wrong magnetic order, or give one to a crystal that really has none.", "A U can give moments to a compound with one d electron that really has none, as it does the metal SrVO₃, and VO₂, whose ions really pair.", "With a U, an order of the d orbitals can distort a crystal far more than it really does."], "caution": "Some of these results are doubtful; see the notes after them.", "structure": {"cell": {"a": 6.388, "b": 10.772, "c": 7.497, "beta": 90.92}, "sites": [["Rb", "2a", 0, 0, 0], ["Ti", "4h", 0, 0.3411, 0.5], ["Cl", "4i", 0.3693, 0, 0.7056], ["Cl", "8j", 0.1705, 0.1756, 0.3173]], "relaxed_in": "r²SCAN+U+rVV10 (U = 1.4 eV on Ti)", "starting_structure": "a calculated one from the Alexandria database"}, "values": {"refractive_index_at_long_wavelengths": 2.08, "electronic_permittivity": 4.31, "refractive_index_at_589_nm": 1.59, "refractive_index_at_589_nm_by_polarisation": {"along b": 1.17, "at 25° from c": 1.76, "at 24° from a": 1.78}, "birefringence_at_long_wavelengths": 0.871, "birefringence_at_589_nm": 0.608, "abbe_number": null, "onset_of_direct_absorption_at_1_per_μm_eV": 0.99, "onset_above_band_gap_eV": 0.0, "onset_of_direct_absorption_at_10_per_μm_eV": 1.04, "direct_absorption_at_589_nm_per_μm": 0.027, "efficiency_of_an_ideal_solar_cell_0.5_μm_thick_by_direct_absorption_percent": 18.2}, "ground_state": {"method": "r²SCAN+U+rVV10", "program": "dft", "energy_above_hull_meV_per_atom": 20, "magnetic_order": "ferromagnetic", "kind_of_order_is_decided_in_this_method": false}, "notes_on_the_results": {"notes": ["Every transition is moved up by 0.41 eV, which makes the least direct gap 0.99 eV, as in HSE06. That is also its band gap.", "The transition across r²SCAN+U+rVV10's least direct gap, at the zone-boundary point k = (0, 0, 0.5), is weak: its Kane energy 2|p|²/m is 0.20 eV, as a mean over polarisations. No transition at that point up to 3.0 eV higher has a mean Kane energy of 1 eV. But absorption is strong just above that gap, so the transition across the least direct gap doesn't describe the edge.", "Some polarisation reaches 1 per μm at 0.99 eV, but from 2.82 to 3.39 eV none does, and only at 4.02 eV do they all. The first polarisation lies along b and the last along b, 0° apart. In between, the strongest absorption falls back to 0.00 per μm, at 2.96 eV.", "Up to 8 eV, the mean ε₂, smoothed by 0.1 eV, has peaks of 6.7 at 1.1 eV, 0.29 at 4.1 eV and 3.7 at 7.1 eV.", "Light of 589 nm lies above the direct gap, so the index there is the real part of a complex one, which we haven't tested and which can change fast with the wavelength. The mean index rises by 0.1906 from 656 to 486 nm, for an Abbe number of 3.1, which doesn't count, since the crystal absorbs at or near those wavelengths.", "Sunlight (AM1.5G) offers 48.9 mA/cm² above the band gap of 0.99 eV, of which a film 500 nm thick on a mirror, with no reflection at its front, absorbs 29.0. With only the radiative loss of a perfect absorber with that gap, a film's efficiency would be 18.2%.", "A weaker band lies below the main absorption, and the onset at 1 per μm may be either's.", "The remaining notes are on the crystal's structure and ground state.", "The crystal's relaxation began in space group P-31m with 9 atoms in the primitive cell, and didn't keep that symmetry.", "The magnetic order is undecided, since the lowest states are too close to rank with confidence."]}, "run_times": {"this_property": ["HSE06 single point with band energies, 2 runs (9 atoms, 32 k-points, bands at 3 k-points, spin-polarised): 54 to 82 s each on 16 vCPUs (Intel Xeon).", "PBEsol+U single point, 2 runs (9 atoms, 12 k-points, spin-polarised): 8 to 17 s each on 4 vCPUs (Intel Xeon).", "PBEsol+U search for the lowest filling of the orbitals (9 atoms, 12 k-points, spin-polarised, light settings): 3.0 min on 4 vCPUs (Intel Xeon).", "r²SCAN+U+rVV10 single point with independent-particle optics (9 atoms, 192 k-points, 96-point k-mesh for the optics, 96 bands, k·p interpolation between the k-points, spin-polarised): 49 s on 16 vCPUs (Intel Xeon).", "r²SCAN+U+rVV10 single point with independent-particle optics (9 atoms, 192 k-points, 1 k-point for the optics, 25 empty bands, spin-polarised): 47 s on 16 vCPUs (Intel Xeon).", "Together these used 75 vCPU-minutes."]}}